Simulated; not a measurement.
{"step": "CH3OH* → CH2OH* + H*", "covered_by": "CH2CHCH2*, 3 in the cell, or 3.0 a nm²", "face": "Rh(111)", "about": "Part of a network of reactions for the thermal atomic layer deposition of Rh on itself. The slab was cut from the crystal at rev-vdW-DF2's lattice (a = 3.811 Å), and is 6.6 Å thick, with its lowest 50% of atoms held. In rev-vdW-DF2's tests of this slab with Cl, CO and an adatom, a finer k-mesh than the energies' moved an energy of adsorption by up to 0.01 eV (0.6%), a wider cell (where the site was the same) by 0.04 eV (2.1%), and more held layers by 0.06 eV (3.0%), where the percentages are of those energies' mean size. The clean slab has no moment in rev-vdW-DF2, but r²SCAN+rVV10 has a magnetic state that is 3 meV an atom lower, which isn't used.", "method": "Plane-wave PAW DFT in our DFT code. rev-vdW-DF2 made the structures and vibrations, from starts that learned potentials proposed, and r²SCAN+rVV10, optB88-vdW and RPBE are single points on those structures. optB88-vdW is close kin to rev-vdW-DF2, so their agreement shows little. RPBE has no dispersion, so it binds large fragments too weakly, to the slab and to each other. A star marks what is adsorbed. Energies are electronic, with no zero-point energy unless they say so. PET-MAD ran with D3 dispersion. The slab is Rh64, with its lowest 32 atoms held, in a cell of 1.01 nm² by 25 Å, with a dipole correction. Its k-mesh is 2×2 shifted for structures and 3×3 shifted for energies, which are extrapolated from a Gaussian smearing of 0.2 eV. Each energy had a search for lower electronic states. rev-vdW-DF2's also tested for a magnet, and the other methods have spin only where it found one. In a bond or a structure the slab's atoms are marked (s) and the layer's (l), and z is from the slab's highest atom under the layer alone. Atoms count as bonded within 1.22 times the sum of their covalent radii plus 0.1 Å, and hollows of different stacking aren't told apart. Wavenumbers are with the slab held still, so by the reduced mass the stretch of a bond to one of its atoms is too low, by up to about half where that atom is much the lighter. The layer is held still too, so the stretch of a heavy atom's bond to one of its light atoms can be several times too low. The layer's copies are spectators, and whatever the equation names is added to them. Every structure has that same count, which stay whole on the slab but are arranged anew, and its energy is taken against the layer alone, as its own search arranged it, which needn't be the lowest way. What is added can squeeze the spectators into the rest of a small cell, which can cost more than on a wide face at this coverage. Only a metal atom that is added, bare or in a complex, may bond to spectators, and not if one of its ligands is their like. Any other bond to one counts as another species, and so as another step. Whether such a layer would form, or last at a process's temperature, isn't tested here. Each reactant and product is at its lowest found, in a cell of its own with the whole layer.", "the_layer_alone_in_rev-vdW-DF2": {"copies_by_their_bonds": {"C to 1 Rh (×3)": 3}}, "search": "The learned potential PET-MAD began 18 scans and 40 guesses with the bonds half made, tried tops in 64 further arrangements of the spectators, and refined the lowest. DFT tried 3 of its lowest paths, and a lower one may exist. Moves between sites, of the spectators too, are taken to be faster than the step.", "known_errors": ["Against 15 barriers of small molecules on Ru, Rh, Ir and NiAl, derived from measurements (three are those of functionals that match molecular beams, one of them RPBE), the mean absolute error was 0.41 eV (46% of the mean size) in rev-vdW-DF2, 0.50 (55%) in r²SCAN+rVV10, 0.35 (39%) in optB88-vdW and 0.16 (18%) in RPBE. On average rev-vdW-DF2 put the 7 from the gas 0.56 eV (77%) too low, the 5 splittings on the surface 0.29 eV (31%) too low and the 3 recombinations 0.28 eV (22%) too high. In rev-vdW-DF2, 29 differences between them of over 0.2 eV (0.87 on average) were 58% off, and 86% had the right sign. So rev-vdW-DF2 missed our pass mark (0.2 eV and 25%, with differences under 50% off and 85% right in sign). RPBE met it. Trends between faces are barely tested. No measured case had a halogen, a precursor or a large ligand, or was on Mo or a silicide.", "That check is of clean faces. Among spectators only two values were checked, water's binding among O on Ru and CO's barrier to burning among O on Rh (with 0.44 of a layer, against the measured 0.5), and the mean absolute error was 0.18 eV (20% of the mean size) in rev-vdW-DF2, 0.33 (37%) in r²SCAN+rVV10, 0.18 (21%) in optB88-vdW and 0.27 (30%) in RPBE. These are too few for a pass.", "A lower arrangement may exist. A fragment that is no step's reactant has seldom had such a start.", "Of 161 random states and tops on covered faces, a search twice as long from another seed found one lower by over 0.1 eV for 29 (18%), by 1.12 eV at most, and only a higher one for 25. It found one for 1 of the 2 that had none.", "In 14 random cases with no spin in the narrower cells, VASP's r²SCAN+rVV10 gave the saddles' heights over their two ends within 0.008 eV of this program's on average (1.0% of their mean size), and 0.04 eV at worst."], "outcome": "The top is a saddle that was converged on DFT's forces, with a negative curvature along its mode. DFT relaxations from its two sides gave the structures before and after it. Those could stop at 0.05 eV/Å, so either may be a shelf and no true minimum.", "top_above_the_reactants_eV": {"covered": {"rev-vdW-DF2": 0.7, "r²SCAN+rVV10": 0.62, "optB88-vdW": 0.82, "RPBE": 1.08, "range": "0.46 eV, 57% of their mean size (0.20 eV without RPBE)"}, "clean": {"rev-vdW-DF2": 0.68, "r²SCAN+rVV10": 0.65, "optB88-vdW": 0.79, "RPBE": 0.89}}, "top_above_the_free_molecule_eV": {"covered": {"rev-vdW-DF2": 0.22, "r²SCAN+rVV10": 0.04, "optB88-vdW": 0.27, "RPBE": 1.3, "range": "1.26 eV, 275% of their mean size (0.23 eV without RPBE)", "signs": "agree"}, "clean": {"rev-vdW-DF2": 0.02, "r²SCAN+rVV10": -0.18, "optB88-vdW": 0.1, "RPBE": 0.86}}, "top_above_the_products_eV": {"covered": {"rev-vdW-DF2": 0.77, "r²SCAN+rVV10": 0.87, "optB88-vdW": 0.77, "RPBE": 0.62, "range": "0.25 eV, 33% of their mean size (0.10 eV without RPBE)"}, "clean": {"rev-vdW-DF2": 0.81, "r²SCAN+rVV10": 0.86, "optB88-vdW": 0.83, "RPBE": 0.78}}, "reaction_energy_eV": {"covered": {"rev-vdW-DF2": -0.07, "r²SCAN+rVV10": -0.26, "optB88-vdW": 0.05, "RPBE": 0.46, "range": "0.72 eV, 343% of their mean size (0.31 eV without RPBE)", "signs": "differ"}, "clean": {"rev-vdW-DF2": -0.13, "r²SCAN+rVV10": -0.22, "optB88-vdW": -0.04, "RPBE": 0.12}}, "rise_of_the_top_from_the_clean_face_eV": {"rev-vdW-DF2": 0.2, "r²SCAN+rVV10": 0.21, "optB88-vdW": 0.17, "RPBE": 0.44, "range": "0.27 eV, 106% of their mean size (0.04 eV without RPBE)", "signs": "agree"}, "rates": {"about": "By transition-state theory, at kT/h over the highest in free energy of the top and the two sides, with no tunnelling, diffusion or count of equivalent paths. Where two fragments meet, a constant is per site, and is to be multiplied by both coverages. The adsorbate's atoms vibrate harmonically on a rigid slab, with imaginary modes and those under 50 cm⁻¹ raised to that, which understates the entropy of what is loosely bound. They leave out the layer's own vibrations and the entropy of its arrangements.", "°C": [200, 300, 400], "forward": {"rev-vdW-DF2_zero_point_change_to_the_top_eV": -0.14, "rev-vdW-DF2_prefactor_over_the_top_at_300_°C_per_s": "2.2e+11", "log10_rate_constant_per_s": {"rev-vdW-DF2": [5.4, 6.4, 7.2], "r²SCAN+rVV10": [6.3, 7.2, 7.8], "optB88-vdW": [4.1, 5.4, 6.3], "RPBE": [1.3, 3.1, 4.3], "range": [5.0, 4.1, 3.5], "range_without_RPBE": [2.2, 1.8, 1.5]}}, "backward": {"rev-vdW-DF2_zero_point_change_to_the_top_eV": -0.03, "rev-vdW-DF2_prefactor_over_the_top_at_300_°C_per_s": "4.1e+13", "log10_rate_constant_per_s": {"rev-vdW-DF2": [5.7, 7.1, 8.1], "r²SCAN+rVV10": [4.6, 6.2, 7.4], "optB88-vdW": [5.7, 7.2, 8.2], "RPBE": [7.3, 8.5, 9.3], "range": [2.7, 2.3, 1.9], "range_without_RPBE": [1.1, 1.0, 0.8]}}, "from_the_gas": {"about": "Of an ideal gas that is trapped at every collision, and then either leaves or takes this step, on 15 sites a nm². It assumes a free way to where the path begins, which may be a ready hole in the layer, so the real chance may be orders of magnitude lower.", "collisions_per_site_and_s_at_10_Pa": [14000.0, 13000.0, 12000.0], "log10_chance_per_collision_if_the_way_in_is_free": {"rev-vdW-DF2": [-4.9, -4.6, -4.3], "r²SCAN+rVV10": [-2.9, -2.9, -2.9], "optB88-vdW": [-5.4, -5.0, -4.7], "RPBE": [-16.4, -14.1, -12.4], "range": [13.5, 11.2, 9.5], "range_without_RPBE": [2.5, 2.1, 1.8]}}}, "in_rev-vdW-DF2": {"apart": {"CH3OH*": "no bond to the slab", "CH2OH*": "C to 1 Rh; O to 1 Rh", "H*": "H to 3 Rh"}, "along_the_path": {"before": {"eV_against_the_top_on_the_structures_mesh": -0.69, "parting_C1–H2_Å": 1.11, "bonded": "no bond to the slab"}, "top": {"eV_against_the_top_on_the_structures_mesh": 0.0, "parting_C1–H2_Å": 1.45, "bonded": "C to 1 Rh; H to 1 Rh"}, "after": {"eV_against_the_top_on_the_structures_mesh": -0.74, "parting_C1–H2_Å": 2.43, "bonded": "C to 1 Rh; H to 3 Rh"}}, "at_the_top": {"bonds_to_the_slab_Å": {"C1–Rh(s)": [2.26], "H2–Rh(s)": [1.66]}, "own_bonds_Å": {"C1–H3": 1.1, "C1–H4": 1.1, "C1–O5": 1.41, "O5–H6": 0.99}, "bader_charge_e": -0.07, "bader_charges_e": {"C1": 0.37, "H2": 0.01, "H3": 0.03, "H4": 0.05, "O5": -1.06, "H6": 0.52}, "work_function_eV": {"the_layer_alone": 4.13, "with_it": 4.15}, "wavenumbers_cm-1": "918i 75 92 134 193 375 396 578 761 974 1068 1182 1308 1405 1768 2906 2993 3322", "to_the_nearest_spectators_Å": ["H6–H(l) 2.43", "O5–H(l) 2.54", "O5–H(l) 2.74"], "structure_Å": "C1 0.00 0.00 2.15; H2 -0.67 -0.84 1.17; H3 -0.17 -0.83 2.86; H4 1.04 0.34 2.24; O5 -0.86 1.10 2.40; H6 -1.75 0.86 2.03; Rh(s) 0.27 -0.29 -0.08; H(l) -4.17 1.08 2.20; H(l) -2.05 3.34 2.50; H(l) -0.01 3.69 2.42"}}, "notes": ["CH3OH* is bound differently on the clean face (O to 1 Rh), so the two faces' values are of unlike states.", "In RPBE the reactant lies above the free molecule at this structure, so barriers and rates from that state mean little there."], "doubts": ["The barrier to getting through the layer from the gas has no estimate here, and may be what limits this step."], "run_times": ["a search for a fragment's layers with the learned potential PET-MAD (136 atoms): 3,012 s on 16 vCPUs (AMD EPYC).", "anneals by molecular dynamics, and relaxations with a learned potential, and not DFT (88 atoms): 107 s on one shared H100.", "relaxations with a learned potential, and not DFT (88 atoms): 1 s on one shared H100.", "rev-vdW-DF2 relaxation of a slab in our DFT code, 5 runs (88 atoms): 83 to 128 s each on 16 vCPUs (AMD EPYC, Intel Xeon).", "rev-vdW-DF2 single point on a slab in our DFT code, with a search for lower electronic states, 3 runs (88 to 94 atoms): 38 to 413 s each on 16 vCPUs (AMD EPYC).", "a search for a fragment's poses with the learned potential PET-MAD (70 atoms): 238 s on 16 vCPUs (AMD EPYC).", "a search for a step's saddles with the learned potential PET-MAD, 2 runs (70 to 94 atoms): 1,145 to 1,317 s each on 16 vCPUs (AMD EPYC).", "a search for a fragment's poses among spectators with the learned potential PET-MAD (94 atoms): 507 s on 16 vCPUs (AMD EPYC).", "rev-vdW-DF2 search for a saddle and its ends in our DFT code, with the learned potential PET-MAD choosing the steps (94 atoms): 815 s on 16 vCPUs (AMD EPYC).", "r²SCAN+rVV10 single point on a slab in our DFT code, with a search for lower electronic states, 2 runs (88 to 94 atoms): 129 to 253 s each on 16 vCPUs (AMD EPYC).", "optB88-vdW single point on a slab in our DFT code, with a search for lower electronic states, 2 runs (88 to 94 atoms): 55 to 82 s each on 16 vCPUs (AMD EPYC).", "RPBE single point on a slab in our DFT code, with a search for lower electronic states, 2 runs (88 to 94 atoms): 44 to 79 s each on 16 vCPUs (AMD EPYC).", "rev-vdW-DF2 force constants of an adsorbate by finite differences in our DFT code (94 atoms): 1,137 s on 16 vCPUs (AMD EPYC)."]}